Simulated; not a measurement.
{"formula": "Sb4O5Cl2", "space_group": "P2_1/c", "property": "electric field gradients and quadrupole couplings", "method": {"name": "r²SCAN+rVV10", "program": "dft", "known_error": "In our tests on 74 crystals, 83 quadrupole couplings of various elements lay typically 10% from the measured ones, and within 25% four times in five, though small ones can be far off."}, "notes": ["The gradients are for atoms at rest. Vzz is the tensor's principal value of largest size. A coupling is the size of eQVzz/h, for the isotope's tabulated quadrupole moment Q (Stone, IAEA, INDC(NDS)-0833, 2021). A site's number counts its element's sites in the structure's order.", "Spin–orbit coupling is left out, which can move the gradients at and beside Sb. In our tests it moved some heavy elements' by next to nothing, and Bi's in Bi₂Se₃ by over half.", "The remaining notes are on the crystal's structure and ground state.", "The gap in r²SCAN+rVV10 is typically 20 to 30% too narrow, by our tests.", "With spin–orbit coupling a gap in r²SCAN+rVV10 is usually too narrow, so it needn't be nearer the real one than the gap without."], "caution": "Some of these results are doubtful; see the notes after them.", "values": {"sites": {"Sb1": {"Vzz_1e21_V_per_m2": -36.8, "asymmetry": 0.38, "isotope": "121Sb", "quadrupole_coupling_size_MHz": 483, "highest_NQR_line_MHz": 141}, "Sb2": {"Vzz_1e21_V_per_m2": -34.6, "asymmetry": 0.28, "isotope": "121Sb", "quadrupole_coupling_size_MHz": 454, "highest_NQR_line_MHz": 134}, "O1": {"Vzz_1e21_V_per_m2": 13.3, "asymmetry": 0.11, "isotope": "17O", "quadrupole_coupling_size_MHz": 8.25, "highest_NQR_line_MHz": 2.47}, "O2": {"Vzz_1e21_V_per_m2": -8.4, "asymmetry": 0.37, "isotope": "17O", "quadrupole_coupling_size_MHz": 5.2, "highest_NQR_line_MHz": 1.52}, "O3": {"Vzz_1e21_V_per_m2": -8.71, "asymmetry": 0.91, "isotope": "17O", "quadrupole_coupling_size_MHz": 5.39, "highest_NQR_line_MHz": 1.45}, "Cl": {"Vzz_1e21_V_per_m2": 4.65, "asymmetry": 0.68, "Vzz_axis": "towards a neighbouring Sb", "isotope": "35Cl", "quadrupole_coupling_size_MHz": 9.18, "highest_NQR_line_MHz": 4.93}}}, "structure": {"cell": {"a": 6.246, "b": 5.135, "c": 13.42, "beta": 98.51}, "sites": [["Sb", "4e", 0.1874, 0.223, 0.5536], ["Sb", "4e", 0.2074, 0.6143, 0.8001], ["O", "2a", 0, 0, 0], ["O", "4e", 0.0708, 0.0072, 0.4186], ["O", "4e", 0.0728, 0.1632, 0.2098], ["Cl", "4e", 0.4879, 0.2073, 0.885]], "relaxed_in": "r²SCAN+rVV10", "starting_structure": "a measured one from the Crystallography Open Database"}, "ground_state": {"method": "r²SCAN+rVV10", "program": "dft", "energy_above_hull_meV_per_atom": 0, "magnetic_order": "none"}, "notes_on_the_results": {"notes": ["By Löwdin's projections, Cl's p orbital along the axis of Vzz holds 1.78 electrons, and the two across it 1.89 each on average. These counts move charge from anions to cations, so they compare only between sites with like neighbours, and to about 0.03 electron. In our tests an imbalance of under 0.2 electron followed the gradient poorly.", "Where the asymmetry is near 1, Vzz's sign and axis say little."]}, "run_times": {"this_property": ["r²SCAN+rVV10 single point with electric field gradients (22 atoms, 100 k-points): 16 s on 16 vCPUs (AMD EPYC).", "r²SCAN+rVV10 single point (22 atoms, 100 k-points): 23 s on 16 vCPUs (AMD EPYC).", "Together these used 10 vCPU-minutes."]}}